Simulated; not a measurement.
{"formula": "SrLaCoO4", "space_group": "I4mm", "property": "electric field gradients and quadrupole couplings", "method": {"name": "r²SCAN+U (U = 2.3 eV on Co)", "program": "dft", "known_error": "In our tests on 74 crystals, none a known magnet or with a U, 83 quadrupole couplings lay typically 10% from the measured ones, but small ones can be far off, and in four salts with nearly degenerate d orbitals Fe's Mössbauer splittings were mostly 1.6 to 3 times too large."}, "notes": ["The gradients are for atoms at rest. Vzz is the tensor's principal value of largest size. A coupling is the size of eQVzz/h, for the isotope's tabulated quadrupole moment Q (Stone, IAEA, INDC(NDS)-0833, 2021). A site's number counts its element's sites in the structure's order.", "The remaining notes are on the crystal's structure and ground state.", "In a compound of low-spin Fe, Co or Ni without moments, the gap in r²SCAN+U can be too wide as well as too narrow."], "structure": {"cell": {"a": 3.801, "c": 12.308}, "sites": [["Sr", "2a", 0, 0, 0], ["La", "2a", 0, 0, 0.2796], ["Co", "2a", 0, 0, 0.6351], ["O", "2a", 0, 0, 0.4755], ["O", "2a", 0, 0, 0.7988], ["O", "4b", 0, 0.5, 0.1454]], "relaxed_in": "r²SCAN+U (U = 2.3 eV on Co)", "starting_structure": "a calculated one from the Materials Project"}, "values": {"sites": {"Sr": {"Vzz_1e21_V_per_m2": -2.14, "asymmetry": 0.0, "isotope": "87Sr", "quadrupole_coupling_size_MHz": 15.8, "highest_NQR_line_MHz": 2.64}, "La": {"Vzz_1e21_V_per_m2": -8.44, "asymmetry": 0.0, "isotope": "139La", "quadrupole_coupling_size_MHz": 42.0, "highest_NQR_line_MHz": 9.01}, "Co": {"Vzz_1e21_V_per_m2": -0.58, "asymmetry": 0.0, "Vzz_axis": "along c (towards a neighbouring O)", "isotope": "59Co", "quadrupole_coupling_size_MHz": 5.85, "highest_NQR_line_MHz": 1.25}, "O1": {"Vzz_1e21_V_per_m2": 6.54, "asymmetry": 0.0, "isotope": "17O", "quadrupole_coupling_size_MHz": 4.05, "highest_NQR_line_MHz": 1.21}, "O2": {"Vzz_1e21_V_per_m2": 4.67, "asymmetry": 0.0, "isotope": "17O", "quadrupole_coupling_size_MHz": 2.89, "highest_NQR_line_MHz": 0.867}, "O3": {"Vzz_1e21_V_per_m2": 11.2, "asymmetry": 0.02, "isotope": "17O", "quadrupole_coupling_size_MHz": 6.92, "highest_NQR_line_MHz": 2.08}}}, "ground_state": {"method": "r²SCAN+U", "program": "dft", "energy_above_hull_meV_per_atom": 6, "magnetic_order": "none"}, "notes_on_the_results": {"notes": ["By Löwdin's projections, Co's d orbitals hold 7.26 electrons, and dxy + dx²−y² − (dxz + dyz)/2 − dz² is −0.06, with z along the axis of Vzz. These counts move charge from anions to cations, so they compare only between sites with like neighbours, and to about 0.03 electron. A positive imbalance makes Vzz more positive, but uneven p orbitals, which aren't counted, often outweigh it.", "The remaining notes are on the crystal's structure and ground state.", "The crystal's relaxation began in space group Aea2 with 14 atoms in the primitive cell, and ended within 0.03 Å of the higher symmetry of space group I4mm.", "The crystal lies 6 meV per atom above another structure of this formula, one from our own calculations in space group C2/m."]}, "run_times": {"this_property": ["r²SCAN+U single point with electric field gradients (14 atoms, 216 k-points): 35 s on 4 vCPUs (AMD EPYC).", "r²SCAN+U single point (14 atoms, 216 k-points): 59 s on 4 vCPUs (AMD EPYC).", "Together these used 6.3 vCPU-minutes."]}}